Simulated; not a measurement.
{"film": "amorphous In–Ga–Zn oxide (In:Ga:Zn = 2:3:1)", "defect": "an oxygen vacancy", "method": "Plane-wave PAW DFT in VASP 6.6.1, with the potentials In_d, Ga_d_GW, Zn, O and H, at 450 eV, in a periodic amorphous cell of about 72 metal atoms, made self-consistent at the one k-point (¼, ¼, ¼). Each run begins with a rough one in PBEsol, which in a charged cell gives a BRMIX warning, as it starts from neutral atoms. Every run is a single point at a structure that r²SCAN relaxed in our DFT code, in a cell that a learned potential had quenched. A defect's structure is a minimum from a search about one site. It needn't be the lowest there, nor its charge the stable one. The cell has one defect for about 100 O, and a uniform background cancels any charge. Its O are matched to the perfect film's by the least movement, which also names any vacant site, and a distance from the defect is from the nearest of that site and its H. r²SCAN and LAK are meta-GGAs, and HSE06 is a screened hybrid. A shift is a core electron's binding energy, as XPS sees it, less its element's mean in the perfect cell. An initial-state shift has no hole, and is that of the depth of r²SCAN's 1s level, for the metals too. A shift with the hole comes from the cost in total energy of taking an electron from one atom's O 1s, In 3d, Ga 2p or Zn 2p shell and out of the cell, while the valence electrons relax, without spin, and the atoms and the other core electrons are held. That cost less the 1s level's depth is set against its mean over eight O, or two atoms of that metal, drawn at random from the perfect cell, and the difference is added to the initial-state shift. A defect's cell is aligned with the perfect one on the levels of the half of the atoms that lie furthest from the defect. The atoms described are any hydroxyl's O, the nearest metal to any H on metal and, where electrons are trapped, the nearby metal or pair of metals whose spheres gain most s electrons in r²SCAN. Beside an H, those must also match the metals that hold the electrons in our DFT code. If that leaves no O or no metal, the most changed one is added, which is that within 4 Å whose 1s level the defect moves most, up or down. In, Ga and Zn count as bonded to O within 2.65, 2.35 and 2.5 Å, and to H within 2.45, 2.2 and 2.25, and H to O within 1.3.", "film's_making": "The film is modelled by 8 cubic, periodic and stoichiometric cells of 174 atoms, with no surface and no hydrogen of their own. A learned potential cooled each from a melt, at 10 K/ps from 1,900 to 700 K, at no pressure. r²SCAN relaxed the cells to zero pressure, though a cube keeps a shear stress of about 1 GPa, and aged them: it put a vacancy (neutral, and +2) or a proton at each O, or a hydride beside each metal atom, relaxed, undid that and relaxed again, and kept any form that was over 0.04 eV lower with no O–O or metal–metal bond. A wider search can still find lower ones. A sputtered or ALD film isn't made so, and its structure may differ.", "known_errors": "An initial-state shift can have the wrong sign beside a defect: in our first 450 or so defects, r²SCAN's hole added 0.4 to 1.0 eV at a hydroxyl, and took 0.3 to 1.0 eV from a metal with trapped electrons, 0.2 ± 0.1 from a hydride's metal and 0.1 ± 0.2 from an O beside a vacancy. Beside a charged defect that was alone, with no free carriers, the shifts would be roughly 0.2 eV higher for each positive charge and lower for each negative one, which can be 100% of them, and that isn't added. The few drawn atoms leave the zero of the shifts with a hole unsure by about 0.04 eV, or 8% of a shift of 0.5 eV. In five defects' cells, a cutoff of 600 eV or four k-points moved r²SCAN's shifts by at most 0.01 eV, or 2% of their mean size. Between gases, such shifts were within about 5% of those of PySCF with all electrons, though each metal had only two or three gases. No larger cell was tried, and no second code has repeated a film.", "lab_check": "Against hydroxyls' measured O 1s shifts in eight crystalline hydroxides and oxyhydroxides, r²SCAN's were 14% (0.16 eV) off on average, mostly too small, which passes our bar of 25%. LAK's and HSE06's were 12% off. In amorphous InGaZnO₄, ZnGa₂O₄ and ZnAl₂O₄, seven separations of O 1s from a metal's line, less the same in that metal's own oxide, were 92% (0.23 eV) off in r²SCAN, which misses that bar, though the sources themselves scatter by 0.1 to 0.3 eV. The shifts of metal–metal bonds in GaSe and InSe had the right sign and were 33% too small, but are too few for a test. No shift at a vacancy or a hydride was checked.", "series": "XPS shifts: oxygen vacancies in amorphous In–Ga–Zn oxide (In:Ga:Zn = 2:3:1)", "cell": {"name": "cell 3, site 101", "atoms_with_no_defect": "In24 Ga36 Zn12 O102", "side_Å": 12.95, "film's_density_g/cm³": 5.81}, "charge": "0", "metals_about_the_vacant_site_in_the_perfect_film": "Ga2Zn", "atoms_within_4_Å_of_the_defect_or_described_below,_by_their_numbers_in_this_cell,_xyz_in_Å": "the vacant site: 0.00 0.00 0.00; Ga 32: 0.24 0.22 0.87; O 107: -1.67 0.07 0.58; Ga 52: 1.70 -0.37 -1.03; Zn 66: -1.55 -1.19 -1.03; O 80: 0.63 -1.47 1.85; O 90: 0.54 1.70 1.95; O 78: -0.77 -0.28 -2.59; O 119: -0.34 -2.81 -0.71; Zn 68: -1.54 2.44 -0.45; O 142: 0.25 2.83 -0.85; Ga 25: -0.24 -2.96 1.14; O 163: 2.95 -1.27 0.12; O 81: 2.25 1.14 -2.09; Ga 56: -2.53 -0.02 2.25; O 159: 1.72 -1.64 -2.46; Ga 28: 2.50 -1.61 1.89; O 140: -2.70 1.66 -1.74; O 104: -1.27 -0.01 3.57; O 73: -2.08 -2.97 1.14; Ga 45: 0.45 -1.09 -3.71; In 13: 1.02 3.65 0.90; Ga 40: -1.88 1.04 -3.29", "about_this_form": ["The film doesn't go back once this defect is undone, so its changes include a lasting rearrangement."], "atoms": [{"line": "O 1s of atom 140", "is": "the most changed O within 4 Å", "neighbours_(and_how_many_O_each_metal_has)": "Ga at 1.82 Å (4 O), Ga at 1.86 Å (4 O), Zn at 1.91 Å (3 O)", "from_the_defect_Å": 3.62, "in_the_perfect_film": "Ga at 1.84 Å (4 O), Ga at 1.89 Å (5 O), Zn at 1.94 Å (4 O)", "moved_from_there_Å": 0.36, "initial-state_shift_in_r²SCAN_eV": 0.54, "of_which_the_change_from_the_perfect_film_eV": 0.72, "shift_with_the_hole_eV": {"r²SCAN": 0.76, "LAK": 0.76, "HSE06": 0.78}}, {"line": "Ga 2p of atom 52", "is": "a metal with a share of the trapped electrons", "neighbours": "O at 1.91, 1.92 and 1.93 Å; nearest metal Ga at 2.47 Å", "from_the_defect_Å": 2.02, "in_the_perfect_film": "O at 1.87, 1.87, 1.88 and 1.89 Å; nearest metal Ga at 3.06 Å", "moved_from_there_Å": 0.16, "s_electrons_gained_in_r²SCAN": 0.1, "initial-state_shift_in_r²SCAN_eV": 0.2, "of_which_the_change_from_the_perfect_film_eV": -0.03, "shift_with_the_hole_eV": {"r²SCAN": -0.2, "LAK": -0.2, "HSE06": -0.21}}, {"line": "Ga 2p of atom 32", "is": "a metal with a share of the trapped electrons", "neighbours": "O at 1.85, 1.94 and 2.00 Å; nearest metal Ga at 2.47 Å", "from_the_defect_Å": 0.93, "in_the_perfect_film": "O at 1.82, 1.82, 1.85 and 1.89 Å; nearest metal Ga at 3.02 Å", "moved_from_there_Å": 1.01, "s_electrons_gained_in_r²SCAN": 0.1, "initial-state_shift_in_r²SCAN_eV": 0.31, "of_which_the_change_from_the_perfect_film_eV": 0.27, "shift_with_the_hole_eV": {"r²SCAN": -0.09, "LAK": -0.08, "HSE06": -0.1}}], "other_atoms_within_4_Å": {"columns": "the atom (and its neighbours), its distance from the defect in Å, its initial-state shift in r²SCAN, and the change in that from the perfect film, in eV", "rows": ["O 107 (Ga2Zn, was Ga2Zn2) 1.77 0.77 0.50", "Zn 66 (4 O, was 5 O) 2.21 0.43 0.38", "O 80 (Ga3) 2.45 0.67 -0.07", "O 90 (InGa2) 2.64 0.04 -0.02", "O 78 (Ga2Zn) 2.71 0.16 0.30", "O 119 (InGaZn2) 2.91 0.12 0.12", "Zn 68 (3 O, was 4 O) 2.92 0.18 0.29", "O 142 (In2Zn) 2.97 -0.39 0.17", "Ga 25 (4 O) 3.18 0.33 0.07", "O 163 (InGa2) 3.22 0.07 -0.33", "O 81 (InGa2) 3.27 0.23 0.03", "Ga 56 (4 O) 3.39 0.14 0.07", "O 159 (In2Ga2, was InGa2) 3.42 0.22 0.15", "Ga 28 (4 O) 3.52 0.38 -0.15", "O 104 (InGaZn, was InGa2) 3.79 -0.63 -0.63", "O 73 (Ga2Zn) 3.80 -0.08 0.05", "Ga 45 (4 O) 3.90 0.10 0.14", "In 13 (5 O, was 4 O) 3.90 -0.04 -0.40", "Ga 40 (4 O) 3.93 -0.36 0.22"]}, "initial-state_shifts_in_r²SCAN_of_the_cell's_101_O": {"mean_change_from_the_perfect_film_of_the_12_within_4_Å_eV": 0.08, "greatest_eV": {"here": 0.84, "at_the_same_sites_in_the_perfect_film": 0.82}, "number_over_+0.8_eV": {"here": 2, "at_the_same_sites_in_the_perfect_film": 3}}, "mean_seconds_for_one_hole_on_16_vCPUs,_with_the_last_two_starting_from_r²SCAN's_orbitals": {"the start in PBEsol": 263, "r²SCAN": 400, "LAK": 538, "HSE06": 2672}, "run_times": ["r²SCAN ground state, with core levels and field gradients, in VASP, 2 runs (173 to 174 atoms): 603 to 784 s each on 16 vCPUs (AMD EPYC, Intel Xeon).", "single points with a core hole in r²SCAN, then LAK, then HSE06, in VASP, 3 runs (173 atoms): 3,632 to 4,181 s each on 16 vCPUs (AMD EPYC, Intel Xeon).", "LAK ground state, with core levels and field gradients, in VASP (173 atoms): 807 s on 16 vCPUs (AMD EPYC).", "HSE06 ground state, with core levels and field gradients, in VASP (173 atoms): 3,554 s on 16 vCPUs (AMD EPYC)."]}